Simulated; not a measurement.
{"title": "HCOOH breaking the Si–N back bond (to *N) of (*N)₂(*NH)Si(OH), on β-Si₃N₄(0001) with 6.0 NH₂ and 6.0 NH per nm²", "sort": "cleavage of a back bond", "process": "chemical etching, by neutral molecules or atoms in a vacuum, with no ions, light or solvent", "equation": "(*N)₂(*NH)Si(OH) + HCOOH(g) → (*N)(*NH)Si(OCHO)(OH) + *NH", "notation": "A star marks an atom that is bound to the rest of the solid, a dot a dangling bond, and (g) one molecule or atom in the gas.", "surface": "β-Si₃N₄(0001) with 6.0 NH₂ and 6.0 NH per nm². On the reacting Si atom, OH took the place of NH₂.", "molecules": ["HCOOH, formic acid"], "series": [{"series": "A molecule breaks one of a surface atom's bonds (the proton's relay: none; the surface: β-Si₃N₄(0001) with 6.0 NH₂ and 6.0 NH per nm²; the site: 1; the bond: to *N (a back bond); the atom's end groups: (OH); the atom's bonds to the solid: 3)", "what_changes": "the etchant", "here": "HCOOH"}, {"series": "A molecule breaks one of a surface atom's bonds (the etchant: HCOOH; the proton's relay: none; the surface: β-Si₃N₄(0001) with 6.0 NH₂ and 6.0 NH per nm²; the site: 1; the atom's end groups: (OH); the atom's bonds to the solid: 3; the kind of bond: one to the solid)", "what_changes": "the bond", "here": "to *N (a back bond)"}, {"series": "A molecule breaks one of a surface atom's bonds (the etchant: HCOOH; the proton's relay: none; the atom's end groups: (OH); the atom's bonds to the solid: 3; the kind of bond: one to the solid)", "what_changes": "the surface and its site, and where an atom has unlike bonds the one that breaks", "here": "β-Si₃N₄(0001) with 6.0 NH₂ and 6.0 NH per nm²; site 1; (*N)₂(*NH)Si(OH); bond to *N (a back bond)"}, {"series": "A molecule breaks one of a surface atom's bonds (the etchant: HCOOH; the proton's relay: none; the surface: β-Si₃N₄(0001) with 6.0 NH₂ and 6.0 NH per nm²; the site: 1; the atom's end groups at first: (OH); the kind of bond: one to the solid; the earlier steps' gas: H₂O)", "what_changes": "the number of earlier steps on that atom, and where an atom has unlike bonds the one that breaks", "here": "0, (*N)₂(*NH)Si(OH), bond to *N (a back bond)"}], "method": {"slab": "The slab was cut from the bulk crystal, with five atomic planes. Its lowest layers are held at the bulk's places, and their cut bonds are capped with H. Its top was annealed with the learned potential PET-MAD-S 1.6, and r²SCAN+rVV10 then chose among several forms. For this record DFT relaxed all but the 60 held atoms of the slab's 158 (Si₄₅N₆₈H₄₄O), in a periodic cell of 13.16 by 13.16 Å at 120° (1.50 nm²) that is 25 Å high. The cell's sides and the held atoms' places were set beforehand, with our DFT code, another plane-wave PAW code.", "dft": "Plane-wave PAW DFT in VASP 6.6.1, with a cutoff of 500 eV, the Γ point alone, Gaussian smearing of 0.01 eV and a dipole correction. Each gas is one molecule in a box, at the same cutoff. The PAW datasets are VASP's C_GW_new, H_GW, N_GW_new, O_GW_new and Si, whose projectors are applied in real space on slabs. Structures were converged on r²SCAN+rVV10's own forces, to 0.03 eV/Å unless a doubt says otherwise, by our optimiser, in which a learned potential only chooses the next point. Each energy is then a single point from a fresh start, with its total moment held at a whole number. Where a closed shell on a slab had orbitals that polarise easily, or a narrow gap, a start with opposed moments was tried too, and a triplet if that won, if the gap was narrow or, in r²SCAN+rVV10, if one atom had filled and empty levels close together. A molecule with a small gap was tried at other total moments. Other methods began from r²SCAN+rVV10's moments, and on a slab kept an open shell's total. The lowest state is given, and that search can miss a lower one. The values in HSE06-D3(BJ), rev-vdW-DF2 and RPBE are such single points on r²SCAN+rVV10's structures, and not those methods' own minima or saddles. RPBE has no dispersion term, so can put a state that dispersion binds, as it does a large adsorbed molecule, far too high. Short launches in RPBE start each run, seed its spins, and print the charges of r²SCAN+rVV10's orbitals, which they then hold still. Their energies and forces, of which VASP can warn, aren't used. HSE06's exact exchange is on VASP's coarser grid (PRECFOCK = Fast), which by an estimate puts about 1% of such cases off by 0.02 to 0.05 eV, or over 10% of a small value.", "search": "Paths were searched with the potential PET-MAD (PET-MAD-S 1.6, learned from r²SCAN without spin), with D3(BJ) added. From 2 choices of reacting atoms it relaxed 174 poses with the bonds half made, tried to climb from 5 of them to saddles, and drove the bonds from 16 other starts, and found 13 paths, repeats included. 6 of the lowest paths were then tried in DFT. The record gives one that runs downhill from the gas if there is one, and otherwise the lowest, preferring those without side reactions. Each saddle has a negative curvature in DFT, and was followed down on both sides. A lower path, or another reaction altogether, may exist. Any barrier between the gas and the path's start wasn't searched for in DFT. Beside those counts, a second search from 22 new starts, with another learned potential, offered DFT two further paths. The lowest product was also sought by a second search, from new starts. Adsorbed forms were then sought again, by 115 relaxations on PET-MAD, this time also keeping those in which a proton passes to a base. DFT relaxed none of the new forms.", "clusters": "A value “on a cluster” is the slab's in HSE06-D3(BJ), plus the named method's less HSE06-D3(BJ)'s on CH13N3O3Si3, which is cut from each structure around the reacting atoms, with H on its 9 cut bonds. A gas is its own cluster. Those runs are PySCF's, all-electron and scalar-relativistic (X2C), with density fitting and no counterpoise correction. The functionals are in x2c-TZVPPall with added diffuse functions, and the VV10 and rVV10 terms are evaluated on densities that were converged without them. CCSD(T) is on restricted Hartree–Fock orbitals in x2c-TZVPPall, with a frozen core, and without the empty natural orbitals that MP2 and HSE06 hardly fill. MP2 adds those orbitals and the step to x2c-QZVPPall with diffuse functions, without extrapolating. Whatever the cluster leaves out, such as most of a molecule's binding by dispersion, stays the hybrid's. As a test of the cut, the change from r²SCAN+rVV10 to HSE06-D3(BJ) in the barrier differs by 0.03 eV between cluster and slab, or 2% of that value. In six steps of deposition, ωB97M-V's values on a cluster lay a mean 0.07 eV (6%) from its values on the whole slab in our DFT code, mostly binding more, and 0.19 eV (25%) for one adsorption.", "zero_point_terms": "They are harmonic, from the vibrations of 14 atoms at and around the reacting bonds, with all the others held. DFT's are from central differences of 0.03 Å, which soften the turning of an X–H, so that a free H₂'s or HF's reads up to about 200i cm⁻¹. "}, "known_errors": ["Where 17 saddles from the same search were set against experiments, mostly for small molecules on silicon and metals, r²SCAN+rVV10's energy from the gas was off by 0.38 eV on average (70% of their mean size), and too low in 16. Against seven measured activation energies of eliminations from silanes, halodisilanes and germanes in the gas, r²SCAN+rVV10 with zero-point terms was off by 0.18 eV on average (8%), and missed our mark on the changes between like reactions (0.28 eV off, or about 100% of their mean size). On those molecules ωB97M-V (7%) and CCSD(T) (5%) met our marks. The highest step of one atom's removal didn't predict the measured activation energies of eight whole etches of Si and SiO₂, and missed our mark. Three of those, all by halogens or their atoms, had a stage for which no path to a stable product was found, and the other five were off by 0.8 eV on average (about 80%). These checks, and any counts of repeated searches, are from calculations in our DFT code, another code. The quickest 26 of 28 steps that were searched afresh in both codes had the same sort of outcome, though in one a search found only a part of the path. Their r²SCAN+rVV10 barriers and other energies differed by a mean 0.018 eV (under 2%), and by at most 0.05 eV but for two reaction energies (0.13 and 0.28 eV), whose searches probably found different products. The other 2 weren't compared.", "In a random 44 steps with a whole barrier, a harder search from another seed moved that by a mean 0.04 eV (3%), and lowered no highest saddle by over 0.05 eV, but in two it found only a barrier 0.3 or 0.5 eV (5 or 48%) higher. Of eight with a partial or stray path, it lowered one by 1.05 eV (75% of those barriers' mean). Of 11 with no barrier, it gave a saddle in one. ", "Energies are electronic ones, extrapolated to no smearing, with no zero-point, thermal or entropy terms and no spin–orbit coupling. They hold for this slab and coverage, and the slab's size wasn't varied for this case.", "A lower adsorbed form may still lie nearby. "], "doubts": ["The crystal's own narrow channels run straight through the slab, to its held back.", "Some of these results are doubtful; see the notes after them."], "reacting_bonds": {"mechanism_searched": "The reacting Si atom gains OCHO, and the N atom from which it parts gains H.", "site_and_mechanism": "directly", "bonds_to_form": ["Si85–O161", "N94–H162"], "bonds_to_break": ["O159–H162", "Si85–N94"]}, "outcome": "Three saddles were found on the path.", "values": [{"quantity": "barrier", "definition": "The energy of saddle 2 less that of the adsorbed complex. It's the path's largest rise from a minimum to a later saddle. The path itself starts 0.51 eV above the latter, and no barrier between those two was calculated. Each method takes its own largest such value, among the sound states that it calculated, so in rev-vdW-DF2 and RPBE it's from the adsorbed complex to saddle 3.", "eV": {"r²SCAN+rVV10": 1.83, "CCSD(T) on a cluster": 1.99, "HSE06-D3(BJ)": 1.92, "rev-vdW-DF2": 1.86, "RPBE": 2.29, "ωB97M-V on a cluster": 1.92}, "agreement": "The slab's 3 methods with dispersion span 0.09 eV, or 5% of r²SCAN+rVV10's value.", "zero_point_term_to_add_eV": {"r²SCAN+rVV10": -0.02}}, {"quantity": "saddle's energy from the gas", "definition": "The energy of saddle 2 less that of the reactants apart. It's negative where the saddle lies below the gas's level. Each method takes its own largest such value, among the sound states that it calculated, so in rev-vdW-DF2 and RPBE it's from the reactants apart to saddle 3.", "eV": {"r²SCAN+rVV10": 1.08, "CCSD(T) on a cluster": 1.31, "HSE06-D3(BJ)": 1.24, "rev-vdW-DF2": 1.2, "RPBE": 2.15, "ωB97M-V on a cluster": 1.23}, "agreement": "The slab's 3 methods with dispersion agree on the sign, and span 0.16 eV, or 15% of r²SCAN+rVV10's value. RPBE, without dispersion, has the same sign as r²SCAN+rVV10.", "zero_point_term_to_add_eV": {"r²SCAN+rVV10": 0.0}}, {"quantity": "reverse barrier", "definition": "The energy of saddle 1 less that of intermediate 1. It's the largest such rise on the way back from the path's end. Each method takes its own largest such value, among the sound states that it calculated, so in CCSD(T) on a cluster it's from the path's end to saddle 2.", "eV": {"r²SCAN+rVV10": 0.15, "CCSD(T) on a cluster": 0.21, "HSE06-D3(BJ)": 0.18, "rev-vdW-DF2": 0.16, "RPBE": 0.22, "ωB97M-V on a cluster": 0.2}, "agreement": "The slab's 3 methods with dispersion span 0.03 eV, or 20% of r²SCAN+rVV10's value.", "zero_point_term_to_add_eV": {"r²SCAN+rVV10": -0.09}}, {"quantity": "largest rise", "definition": "Each method's own largest rise from one state to a later one, between the reactants and the products, among the states that it calculated. In r²SCAN+rVV10 it's from the adsorbed complex to saddle 2.", "eV": {"r²SCAN+rVV10": 1.83, "CCSD(T) on a cluster": 1.99, "HSE06-D3(BJ)": 1.92, "rev-vdW-DF2": 1.86, "RPBE": 2.29, "ωB97M-V on a cluster": 1.92}, "agreement": "The slab's 3 methods with dispersion span 0.09 eV, or 5% of r²SCAN+rVV10's value.", "zero_point_term_to_add_eV": {"r²SCAN+rVV10": -0.02}}, {"quantity": "adsorption energy", "definition": "The energy of the adsorbed complex less that of the reactants apart. It's negative where the gas binds, before it reacts. Only places near the reacting sites were searched.", "eV": {"r²SCAN+rVV10": -0.75, "CCSD(T) on a cluster": -0.67, "HSE06-D3(BJ)": -0.69, "rev-vdW-DF2": -0.66, "RPBE": -0.13, "ωB97M-V on a cluster": -0.69}, "agreement": "The slab's 3 methods with dispersion agree on the sign, and span 0.09 eV, or 12% of r²SCAN+rVV10's value. RPBE, without dispersion, has the same sign as r²SCAN+rVV10.", "zero_point_term_to_add_eV": {"r²SCAN+rVV10": 0.02}}, {"quantity": "reaction energy", "definition": "The energy of the path's end less that of the reactants apart. It's negative where the step releases energy. The product is the minimum in which this path ends, and may not be the lowest.", "eV": {"r²SCAN+rVV10": 1.01, "CCSD(T) on a cluster": 1.1, "HSE06-D3(BJ)": 1.14, "rev-vdW-DF2": 1.19, "RPBE": 2.13, "ωB97M-V on a cluster": 1.06}, "agreement": "The slab's 3 methods with dispersion agree on the sign, and span 0.18 eV, or 18% of r²SCAN+rVV10's value. RPBE, without dispersion, has the same sign as r²SCAN+rVV10.", "zero_point_term_to_add_eV": {"r²SCAN+rVV10": 0.03}}, {"quantity": "reaction energy to the lowest product found", "definition": "The same equation's energy, to the lowest product of a separate search over sites and conformers, which a learned potential proposed and DFT relaxed. No path to that product was calculated. This case's series take this value. Its route or site: directly. In it N79 is bonded to H162, Si43 and Si67; Si85 is bonded to O157, N94, N99 and O161; O159 is bonded to C160; O161 is bonded to C160 and Si85; H162 is bonded to N79.", "eV": {"r²SCAN+rVV10": 0.2, "HSE06-D3(BJ)": 0.35, "rev-vdW-DF2": 0.31, "RPBE": 0.92}, "agreement": "The slab's 3 methods with dispersion agree on the sign, and span 0.15 eV, or 75% of r²SCAN+rVV10's value. RPBE, without dispersion, has the same sign as r²SCAN+rVV10."}], "rate_constants": {"about": "log₁₀ of rates in s⁻¹ over one saddle at one site, by harmonic transition-state theory. Each takes its method's energies, and r²SCAN+rVV10's quantum vibrations of the atoms that the zero-point terms cover, with those under 50 cm⁻¹ raised to that. The spread is that of the methods with dispersion. It isn't the whole error, since tunnelling, other paths, anharmonic motion and the other atoms' entropy are left out. None is given where a barrier is too low for the theory, or from a molecule that the method binds by under 3kT. They haven't been checked against measurements, and aren't rates of growth or etching.", "tables": [{"of": "From the gas over saddle 2. It's for a free site and an ideal gas at 1 Torr, and holds while adsorbed molecules mostly desorb again. None is given where they would mostly fill the site. In rev-vdW-DF2 and RPBE another of the path's rises is larger, so there the step can be slower than this.", "rates": [{"celsius": 25, "log10_per_second": {"r²SCAN+rVV10": null, "CCSD(T) on a cluster": -21.9, "HSE06-D3(BJ)": -20.6, "rev-vdW-DF2": -17.8, "RPBE": -33.0, "ωB97M-V on a cluster": -20.5}}, {"celsius": 250, "log10_per_second": {"r²SCAN+rVV10": -9.9, "CCSD(T) on a cluster": -12.2, "HSE06-D3(BJ)": -11.4, "rev-vdW-DF2": -9.8, "RPBE": -18.5, "ωB97M-V on a cluster": -11.4}, "spread_in_decades": 2.4}, {"celsius": 600, "log10_per_second": {"r²SCAN+rVV10": -5.4, "CCSD(T) on a cluster": -6.8, "HSE06-D3(BJ)": -6.3, "rev-vdW-DF2": -5.4, "RPBE": -10.6, "ωB97M-V on a cluster": -6.3}, "spread_in_decades": 1.4}]}, {"of": "From the adsorbed complex over saddle 2. The molecule can desorb instead, so this doesn't rank gases by how readily they react. In rev-vdW-DF2 and RPBE another of the path's rises is larger, so there the step can be slower than this.", "rates": [{"celsius": 25, "log10_per_second": {"r²SCAN+rVV10": -18.6, "CCSD(T) on a cluster": -21.3, "HSE06-D3(BJ)": -20.2, "rev-vdW-DF2": -16.9, "RPBE": -23.2, "ωB97M-V on a cluster": -20.2}, "spread_in_decades": 4.4}, {"celsius": 250, "log10_per_second": {"r²SCAN+rVV10": -5.3, "CCSD(T) on a cluster": -6.9, "HSE06-D3(BJ)": -6.3, "rev-vdW-DF2": -4.4, "RPBE": null, "ωB97M-V on a cluster": -6.2}, "spread_in_decades": 2.5}, {"celsius": 600, "log10_per_second": {"r²SCAN+rVV10": 1.7, "CCSD(T) on a cluster": 0.8, "HSE06-D3(BJ)": 1.2, "rev-vdW-DF2": 2.3, "RPBE": null, "ωB97M-V on a cluster": 1.2}, "spread_in_decades": 1.5}]}, {"of": "Backwards from intermediate 1 over saddle 1.", "rates": [{"celsius": 25, "log10_per_second": {"r²SCAN+rVV10": 11.5, "CCSD(T) on a cluster": 11.0, "HSE06-D3(BJ)": 11.0, "rev-vdW-DF2": 11.4, "RPBE": 10.3, "ωB97M-V on a cluster": 10.7}, "spread_in_decades": 0.8}, {"celsius": 250, "log10_per_second": {"r²SCAN+rVV10": 12.1, "CCSD(T) on a cluster": 11.8, "HSE06-D3(BJ)": 11.9, "rev-vdW-DF2": 12.0, "RPBE": 11.5, "ωB97M-V on a cluster": 11.6}, "spread_in_decades": 0.5}, {"celsius": 600, "log10_per_second": {"r²SCAN+rVV10": null, "CCSD(T) on a cluster": 12.3, "HSE06-D3(BJ)": 12.4, "rev-vdW-DF2": null, "RPBE": 12.1, "ωB97M-V on a cluster": 12.2}}]}]}, "states": {"about": "All of these are r²SCAN+rVV10's, unless a key names another method. An atom's number is its place in the cell, and a bonded neighbour is any atom within about 1.3 times the sum of the covalent radii, which at a saddle can be a mere contact. Energies count from the surface before the step, with any arriving gas far away. An imaginary wavenumber is from DFT's curvature along a direction that the optimiser's model gave, so its size is roughly a lower limit. Stiff vibrations are the harmonic ones above 1300 cm⁻¹, of the atoms around the reacting bonds alone. A slab's gap and edges are those of the whole thin slab at its k-points, surface states and underside included, so they aren't the material's own. Where a molecule has no bound empty level, its LUMO is a state of its box. The dipole is the whole cell's, and is positive where its positive end is on top. Bader's charges are from VASP's smooth valence density, in basins that critic2 found, and in tests lay up to 0.23 e from those of our DFT code (about 6% of Si's, and 10% of H's). ", "in_order": [{"state": "the surface before the step", "is": "a minimum", "lengths_Å": {"Si85–N94": 1.72}, "stiff_vibrations_per_cm": [3390, 3432], "bonded_neighbours_Å": {"Si85": "O157 1.64, N99 1.71, N94 1.72, N79 1.74", "N94": "Si85 1.72, Si88 1.72, Si91 1.73"}, "bader_charges_e": {"Si85": 3.13, "N94": -2.32}, "gap_eV": {"r²SCAN+rVV10": 3.91, "HSE06-D3(BJ)": 4.39}, "band_edges_from_the_vacuum_eV": {"r²SCAN+rVV10": {"highest_filled": -4.49, "lowest_empty": -0.58}, "HSE06-D3(BJ)": {"highest_filled": -5.08, "lowest_empty": -0.69}}, "dipole_e_Å": 0.55}, {"state": "the arriving gas", "is": "a molecule of CH₂O₂", "lengths_Å": {"O159–H162": 0.97}, "stiff_vibrations_per_cm": [1392, 1813, 3029, 3675], "bonded_neighbours_Å": {"O159": "H162 0.97, C160 1.34", "O161": "C160 1.20", "H162": "O159 0.97"}, "bader_charges_e": {"O159": -1.19, "O161": -1.2, "H162": 0.64}, "homo_lumo_gap_eV": {"r²SCAN+rVV10": 6.05, "HSE06-D3(BJ)": 7.46}}, {"state": "the adsorbed complex", "is": "a minimum off the path, the lowest that was found with the gas whole, which may lie at another site", "energy_eV": -0.75, "lengths_Å": {"O159–H162": 1.03, "H162–N148": 1.64, "H162–H151": 1.9}, "stiff_vibrations_per_cm": [1387, 1503, 1724, 2523, 3014, 3420, 3525], "bonded_neighbours_Å": {"N148": "H154 1.02, H151 1.02, Si91 1.75", "H151": "N148 1.02", "O159": "H162 1.03, C160 1.32", "H162": "O159 1.03"}, "bader_charges_e": {"N148": -1.65, "H151": 0.46, "O159": -1.25, "H162": 0.65, "sum over the atoms from the gas": -0.08}, "gap_eV": {"r²SCAN+rVV10": 4.03, "HSE06-D3(BJ)": 4.56}, "dipole_e_Å": 0.33}, {"state": "the path's start", "is": "a minimum", "energy_eV": -0.24, "lengths_Å": {"Si85–O161": 3.87, "N94–H162": 1.81, "O159–H162": 1.02, "Si85–N94": 1.76}}, {"state": "saddle 1", "is": "a saddle", "energy_eV": -0.16, "lengths_Å": {"Si85–O161": 3.77, "N94–H162": 1.36, "O159–H162": 1.21, "Si85–N94": 1.79}, "angles_deg": {"N94–Si85–O161": 69, "O159–H162–N94": 173, "Si85–N94–H162": 99}, "imaginary_wavenumber_per_cm": 834, "stiff_vibrations_per_cm": [1317, 1393, 1401, 1535, 1704, 2976, 3337, 3399], "bonded_neighbours_Å": {"Si85": "O157 1.63, N99 1.70, N79 1.72, N94 1.79", "N94": "Si88 1.79, Si85 1.79, Si91 1.80", "O159": "H162 1.21, C160 1.29", "O161": "C160 1.23", "H162": "O159 1.21"}, "bader_charges_e": {"Si85": 3.13, "N94": -2.21, "O159": -1.24, "O161": -1.24, "H162": 0.57, "sum over the atoms from the gas": -0.17}, "gap_eV": {"r²SCAN+rVV10": 3.91, "HSE06-D3(BJ)": 4.54}, "dipole_e_Å": 0.43}, {"state": "intermediate 1", "is": "a minimum", "energy_eV": -0.32, "lengths_Å": {"Si85–O161": 3.74, "N94–H162": 1.07, "O159–H162": 1.73, "Si85–N94": 1.83}, "bonded_neighbours_Å": {"Si85": "O157 1.61, N99 1.69, N79 1.71, N94 1.83", "N94": "H162 1.07, Si88 1.83, Si91 1.83, Si85 1.83", "O159": "C160 1.26", "O161": "C160 1.25", "H162": "N94 1.07"}, "bader_charges_e": {"Si85": 3.13, "N94": -2.12, "O159": -1.28, "O161": -1.26, "H162": 0.53, "sum over the atoms from the gas": -0.28}, "gap_eV": {"r²SCAN+rVV10": 4.29, "HSE06-D3(BJ)": 4.81}, "dipole_e_Å": 0.06}, {"state": "saddle 2", "is": "a saddle", "energy_eV": 1.08, "lengths_Å": {"Si85–O161": 2.19, "N94–H162": 1.05, "O159–H162": 1.77, "Si85–N94": 1.93}, "angles_deg": {"N94–Si85–O161": 81, "O159–H162–N94": 157, "Si85–N94–H162": 96}, "stiff_vibrations_per_cm": [1336, 1377, 1615, 2915, 2959, 3514, 3692], "bonded_neighbours_Å": {"Si85": "O157 1.67, O161 2.19, N99 1.72, N79 1.74, N94 1.93", "N94": "H162 1.05, Si88 1.84, Si91 1.84, Si85 1.93", "O159": "C160 1.24", "O161": "C160 1.28, Si85 2.19", "H162": "N94 1.05"}, "bader_charges_e": {"Si85": 3.1, "N94": -2.07, "O159": -1.25, "O161": -1.3, "H162": 0.51, "sum over the atoms from the gas": -0.32}, "gap_eV": {"r²SCAN+rVV10": 4.07, "HSE06-D3(BJ)": 4.56}, "dipole_e_Å": 0.31}, {"state": "intermediate 2", "is": "a minimum", "energy_eV": 1.02, "lengths_Å": {"Si85–O161": 1.88, "N94–H162": 1.03, "O159–H162": 1.98, "Si85–N94": 2.04}}, {"state": "saddle 3", "is": "a saddle", "energy_eV": 1.08, "lengths_Å": {"Si85–O161": 1.77, "N94–H162": 1.02, "O159–H162": 2.24, "Si85–N94": 2.48}, "angles_deg": {"N94–Si85–O161": 74, "O159–H162–N94": 146, "Si85–N94–H162": 85}, "stiff_vibrations_per_cm": [1381, 1710, 2987, 3449, 3496, 3678], "bonded_neighbours_Å": {"Si85": "O157 1.66, O161 1.77, N99 1.70, N79 1.72", "N94": "H162 1.02, Si88 1.75, Si91 1.75", "O159": "C160 1.22", "O161": "C160 1.31, Si85 1.77", "H162": "N94 1.02"}, "bader_charges_e": {"Si85": 3.12, "N94": -1.96, "O159": -1.21, "O161": -1.38, "H162": 0.43, "sum over the atoms from the gas": -0.43}, "gap_eV": {"r²SCAN+rVV10": 3.61, "HSE06-D3(BJ)": 4.42}, "dipole_e_Å": 0.46}, {"state": "the path's end", "is": "a minimum", "energy_eV": 1.01, "lengths_Å": {"Si85–O161": 1.73, "N94–H162": 1.01, "O159–H162": 2.44, "Si85–N94": 2.99}, "stiff_vibrations_per_cm": [1386, 1729, 3003, 3503, 3511, 3630], "bonded_neighbours_Å": {"Si85": "O157 1.62, O161 1.73, N99 1.69, N79 1.71", "N94": "H162 1.01, Si88 1.71, Si91 1.71", "O159": "C160 1.21", "O161": "C160 1.32, Si85 1.73", "H162": "N94 1.01"}, "bader_charges_e": {"Si85": 3.15, "N94": -1.99, "O159": -1.21, "O161": -1.39, "H162": 0.44, "sum over the atoms from the gas": -0.42}, "gap_eV": {"r²SCAN+rVV10": 3.53, "HSE06-D3(BJ)": 4.44}, "dipole_e_Å": 0.42}]}, "structures": {"about": "Positions in Å of the reacting groups and the atoms that hold them, with the vacuum along +z. The minima and saddles are r²SCAN+rVV10's. The slab is periodic in its plane, so two bonded atoms may be printed a cell apart.", "the path's start": "N79 1.97 1.40 11.55; Si85 1.53 2.19 13.02; Si88 3.92 4.04 13.03; Si91 1.13 5.17 13.04; N94 2.20 3.79 13.29; N99 -0.15 2.42 12.93; O157 1.87 1.30 14.35; O159 2.16 3.76 16.12; C160 2.99 2.94 16.74; O161 3.72 2.13 16.21; H162 2.20 3.65 15.10; H163 2.95 3.09 17.83", "saddle 1": "N79 1.98 1.40 11.55; Si85 1.53 2.17 13.02; Si88 3.94 4.05 13.04; Si91 1.11 5.19 13.04; N94 2.20 3.80 13.36; N99 -0.14 2.43 12.93; O157 1.93 1.27 14.32; O159 2.15 3.86 15.93; C160 2.91 3.07 16.61; O161 3.62 2.17 16.16; H162 2.20 3.76 14.72; H163 2.88 3.27 17.70", "saddle 2": "N79 1.92 1.35 11.61; Si85 1.36 1.97 13.14; Si88 3.95 4.01 13.02; Si91 1.08 5.14 13.03; N94 2.17 3.70 13.36; N99 -0.17 2.70 12.83; O157 0.66 0.84 14.16; O159 2.28 3.00 16.03; C160 2.90 1.97 15.72; O161 2.94 1.43 14.56; H162 2.18 3.70 14.41; H163 3.49 1.44 16.49", "saddle 3": "N79 1.87 1.28 11.60; Si85 1.16 1.63 13.13; Si88 3.93 4.04 13.03; Si91 1.11 5.21 13.03; N94 2.21 3.87 13.30; N99 -0.18 2.66 12.90; O157 0.29 0.41 13.84; O159 1.17 2.53 15.94; C160 2.12 1.85 15.62; O161 2.40 1.49 14.38; H162 2.10 3.74 14.30; H163 2.87 1.49 16.34", "the path's end": "N79 1.83 1.22 11.58; Si85 1.03 1.36 13.08; Si88 3.98 4.04 13.07; Si91 1.13 5.26 13.07; N94 2.30 4.05 13.36; N99 -0.11 2.59 12.88; O157 0.07 0.23 13.76; O159 0.85 2.32 15.93; C160 1.87 1.76 15.60; O161 2.21 1.45 14.35; H162 2.06 3.51 14.18; H163 2.66 1.46 16.31"}, "notes_on_the_results": {"doubts": ["The path's start lies 0.51 eV above the adsorbed complex. No path up to it was converged, so a higher saddle may lie there."]}, "run_times": ["relaxations with the learned potential PET-MAD and D3(BJ) (158 atoms): 111 s on 8 vCPUs (AMD EPYC).", "search for the lowest product with the learned potential PET-MAD and D3(BJ) (163 atoms): 734 s on 16 vCPUs (AMD EPYC).", "search for the step's paths with the learned potential PET-MAD and D3(BJ) (163 atoms): 8,795 s on 16 vCPUs (AMD EPYC).", "starts for a second search with the learned potential PET-MAD and D3(BJ) (163 atoms): 354 s on 8 vCPUs (AMD EPYC).", "searches for saddles and their ends with a learned potential, and not DFT (163 atoms): 107 s on one shared H100.", "single points on a second search's paths with the learned potential PET-MAD and D3(BJ) (163 atoms): 208 s on 4 vCPUs (Intel Xeon).", "first guesses at the step's saddles with the learned potential PET-MAD and D3(BJ) (163 atoms): 623 s on 16 vCPUs (AMD EPYC).", "relaxations with a learned potential, and not DFT (163 atoms): 32 s on one shared H100.", "checks of the proposed structures with the learned potential PET-MAD and D3(BJ) (163 atoms): 30 s on 8 vCPUs (AMD EPYC).", "search for adsorbed complexes with the learned potential PET-MAD and D3(BJ) (163 atoms): 801 s on 16 vCPUs (Intel Xeon).", "single points of a molecule or a capped cluster in HSE06-D3(BJ), ωB97M-V, r²SCAN+rVV10, in a triple-zeta basis, in PySCF, 8 runs (5 to 23 atoms): 19 to 195 s each on 8 vCPUs (AMD EPYC, Intel Xeon).", "CCSD(T) of a molecule or a capped cluster in a triple-zeta basis, with MP2 in a quadruple-zeta one, in PySCF, 7 runs (18 to 23 atoms): 212 to 2,265 s each on 16 vCPUs (AMD EPYC, Intel Xeon).", "CCSD(T) of a molecule or a capped cluster in a triple-zeta basis, with MP2 in a quadruple-zeta one, in PySCF (5 atoms): 14 s on 8 vCPUs (AMD EPYC)."]}